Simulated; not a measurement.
{"formula": "CuCrO2", "space_group": "R-3m", "property": "surface energy and band edges", "of": {"face": "(0 1 -1 2)", "termination": "O, with CuCr at 0.52 Å beneath it as cut"}, "method": {"name": "r²SCAN+U (U = 1 eV on Cr) on a slab, with HSE06 for the band edges that are marked so", "program": "dft", "known_error": "Magnets with a gap are untested, and on ten faces of other crystals ionisation energies were on average 0.8 eV too low in r²SCAN and 0.4 eV off in HSE06, and up to 1.7 and 1.1 too low. No slab in those tests had a U."}, "notes": ["The slab was started in the crystal's magnetic order, and no other was tried at the face.", "The band edges are the crystal's own, and leave out the face's states in the gap.", "The moments are sizes, for each element's outermost atoms, however deep those lie. Each is within a sphere whose radius is about 0.4 of its atom's shortest bond, so a change in that bond at the face changes the value by that alone.", "The cut breaks 11.3 Cr–O (1.99 Å) bonds per nm², for the two new faces together.", "With a U, the d or f electrons at a face may have several states, and no other was sought.", "The slab is bare and stoichiometric. A learned potential (PET-OMat) chose its cut and starting positions, from which r²SCAN+U relaxed it, with its middle held. A reconstruction may have been missed.", "The remaining notes are on the crystal's structure and ground state.", "In our tests on oxides, the gap in r²SCAN with a U missed measured ones by 0.5 eV on average, and was about as often too wide as too narrow.", "r²SCAN+U can choose the wrong magnetic order, or give one to a crystal that really has none."], "caution": "The crystal's structure or ground state is in some doubt; see the notes after the results.", "structure": {"cell": {"a": 2.972, "c": 17.095}, "sites": [["Cu", "3a", 0, 0, 0], ["Cr", "3b", 0, 0, 0.5], ["O", "6c", 0, 0, 0.1074]], "relaxed_in": "r²SCAN+U (U = 1 eV on Cr)", "starting_structure": "a measured one from the Crystallography Open Database", "slab": {"atoms": 40, "thickness_A": 24.5, "surface_cell": {"a": 2.99, "b": 5.94, "gamma": 90.0}}}, "values": {"surface_energy_J_per_m2": 1.15, "ionisation_energy_eV": 4.94, "electron_affinity_eV": 2.92, "ionisation_energy_hse06_eV": 5.65, "electron_affinity_hse06_eV": 2.39, "gap_at_face_eV": 1.37, "filled_surface_states_above_valence_top_eV": 0.38, "empty_surface_states_below_conduction_bottom_eV": 0.28, "tensile_surface_stress_averaged_over_directions_N_per_m": 0.6, "outer_atoms_move_out_from_slab_middle_A": {"O": -0.09}, "moment_within_spheres_of_topmost_atoms_μB": {"Cr": 2.39}, "their_moment_within_spheres_in_the_crystal_μB": {"Cr": 2.44}}, "ground_state": {"method": "r²SCAN+U", "program": "dft", "energy_above_hull_meV_per_atom": 0, "magnetic_order": "antiferromagnetic"}, "notes_on_the_results": {"notes": ["The remaining notes are on the crystal's structure and ground state.", "In its magnetic order, a distortion strains the crystal by up to 0.7%, which is averaged out in the structure that is given."]}, "run_times": {"this_property": ["The learned potential PET-OMat, first guess at the structure, which DFT may not use (8 atoms): 7 s on 4 vCPUs (Intel Xeon).", "The learned potential PET-OMat, screening and relaxations of candidate slabs, 3 runs (at most 96 atoms): from 30 s (1 face) to 2.6 min (12 faces) on 16 vCPUs, summing to 4.9 min.", "r²SCAN+U relaxation in a fixed cell, 6 runs (spin-polarised, cell with vacuum): from 23 s (24 atoms, 18 k-points, 4 steps) to 6.3 min (144 atoms, 6 k-points, 4 steps) on 16 vCPUs (AMD EPYC), summing to 12 min.", "r²SCAN+U single point, 9 runs (spin-polarised): from 26 s (24 atoms, 28 k-points, cell with vacuum) to 4.8 min (144 atoms, 6 k-points, cell with vacuum) on 16 vCPUs (AMD EPYC), summing to 14 min.", "r²SCAN+U single point, 6 runs (spin-polarised): from 8 s (8 atoms, 140 k-points) to 39 s (32 atoms, 9 k-points, cell with vacuum) on 4 vCPUs (AMD EPYC), summing to 2.0 min.", "r²SCAN+U single point (72 atoms, 80 k-points, spin-polarised, cell with vacuum): 5.0 min on 32 vCPUs (AMD EPYC).", "r²SCAN+U single point with band energies, 3 runs (spin-polarised, cell with vacuum): from 96 s (48 atoms, 16 k-points, bands at 38 k-points) to 14 min (144 atoms, 6 k-points, bands at 17 k-points) on 16 vCPUs (AMD EPYC), summing to 18 min.", "r²SCAN+U single point with band energies (8 atoms, 80 k-points, bands at 1 k-point, spin-polarised): 7 s on 4 vCPUs (AMD EPYC).", "HSE06 single point with band energies, 2 runs (8 atoms, 80 k-points, spin-polarised): 12 s (bands at 2 k-points) and 28 s (bands at 7 k-points) on 16 vCPUs (AMD EPYC).", "HSE06 single point, 2 runs (spin-polarised, cell with vacuum): 7.8 min (24 atoms, 15 k-points) and 19 min (32 atoms, 9 k-points) on 16 vCPUs (AMD EPYC).", "HSE06 single point (96 atoms, 4 k-points, spin-polarised, cell with vacuum): 4.9 h on 32 vCPUs (Intel Xeon).", "Together these used 178 vCPU-hours.", "These runs were for 4 cuts of its faces together."]}}